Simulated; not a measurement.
{"formula": "Ba2CaMoO6", "space_group": "Fm-3m", "property": "band gap under pressure", "method": {"name": "r²SCAN, from cells of slightly less and more volume with the shape and atoms relaxed, at 0 K", "program": "dft", "known_error": "In our tests of r²SCAN on nine mostly stiff crystals without moments, the gap's dE/d ln V was on average 1.0 eV from the measured one and its dE/dP 7 meV per GPa, though a soft crystal's error per GPa can be many times that."}, "notes": ["The remaining notes are on the crystal's structure and ground state.", "The gap in r²SCAN is typically 20 to 30% too narrow, by our tests."], "structure": {"cell": {"a": 8.391}, "sites": [["Ba", "8c", 0.25, 0.25, 0.25], ["Ca", "4a", 0, 0, 0], ["Mo", "4b", 0.5, 0.5, 0.5], ["O", "24e", 0.2712, 0, 0]], "relaxed_in": "r²SCAN", "starting_structure": "a measured one from the Crystallography Open Database"}, "values": {"gap_slope_with_pressure_meV_per_GPa": 12.3, "gap_slope_with_log_volume_eV": -1.51, "least_direct_gap_slope_with_log_volume_eV": -1.56, "hydrostatic_bulk_modulus_GPa": 123}, "ground_state": {"method": "r²SCAN", "program": "dft", "energy_above_hull_meV_per_atom": 0, "band_gap_eV": 2.5, "magnetic_order": "none"}, "notes_on_the_results": {"notes": ["With 2% less and more volume (steps of 0.02 in ln V), and the shape and atoms relaxed, the pressure changes by +2.58 and −2.35 GPa, which is a bulk modulus of 123 GPa.", "The r²SCAN gap changes by +31 meV when squeezed and by −30 meV when stretched, so dE/d ln V is −1.51 eV and dE/dP is 12.3 meV per GPa.", "The least direct gap changes by +31 meV when squeezed and by −31 meV when stretched, so its dE/d ln V is −1.56 eV and its dE/dP is 12.6 meV per GPa."]}, "run_times": {"this_property": ["r²SCAN relaxation in a fixed cell, 3 runs (10 atoms, 7×7×7 k-mesh): from 8 s (1 step) to 15 s (3 steps) on 4 vCPUs (Intel Xeon), summing to 37 s.", "r²SCAN single point with band energies, 3 runs (10 atoms, 4×4×4 k-mesh, bands at 23 k-points): 5 to 6 s each on 4 vCPUs (Intel Xeon), summing to 16 s.", "Together these used 3.5 vCPU-minutes."]}}